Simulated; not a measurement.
{"formula": "C7H3Cl2N", "space_group": "C2/m", "property": "band gap under pressure", "method": {"name": "r²SCAN+rVV10, from cells of slightly less and more volume with the shape and atoms relaxed, at 0 K", "program": "dft", "known_error": "In our tests of r²SCAN on nine mostly stiff crystals without moments, the gap's dE/d ln V was on average 1.0 eV from the measured one and its dE/dP 7 meV per GPa, though a soft crystal's error per GPa can be many times that."}, "notes": ["Its molecules, chains or layers are only weakly bound to one another, so the modulus, and any slope per GPa, is rough.", "The remaining notes are on the crystal's structure and ground state.", "In a crystal of molecules, the gap in r²SCAN+rVV10 was typically 35 to 45% narrower than by G₀W₀ in our tests."], "caution": "Some of these results are doubtful; see the notes after them.", "structure": {"cell": {"a": 17.845, "b": 20.435, "c": 3.731, "beta": 101.47}, "sites": [["C", "4g", 0, 0.1117, 0], ["C", "4g", 0, 0.2481, 0], ["C", "4g", 0, 0.3174, 0], ["C", "4i", 0.1771, 0, 0.5784], ["C", "4i", 0.2502, 0, 0.4851], ["C", "4i", 0.3936, 0, 0.2943], ["C", "8j", 0.0628, 0.145, 0.9236], ["C", "8j", 0.0626, 0.2127, 0.9242], ["C", "8j", 0.1412, 0.4407, 0.6564], ["C", "8j", 0.2123, 0.441, 0.561], ["H", "4g", 0, 0.0587, 0], ["H", "4i", 0.4488, 0, 0.2151], ["H", "8j", 0.1111, 0.1187, 0.8609], ["H", "8j", 0.1133, 0.3949, 0.6914], ["N", "4g", 0, 0.3741, 0], ["N", "4i", 0.1174, 0, 0.6559], ["Cl", "8j", 0.1399, 0.2553, 0.8301], ["Cl", "8j", 0.2443, 0.1318, 0.5113]], "relaxed_in": "r²SCAN+rVV10", "starting_structure": "a measured one from the Crystallography Open Database"}, "values": {"gap_slope_with_pressure_meV_per_GPa": -169, "gap_slope_with_log_volume_eV": 1.91, "least_direct_gap_slope_with_log_volume_eV": 0.93, "hydrostatic_bulk_modulus_GPa": 11.3}, "ground_state": {"method": "r²SCAN+rVV10", "program": "dft", "energy_above_hull_meV_per_atom": 321, "band_gap_eV": 3.35, "magnetic_order": "none"}, "notes_on_the_results": {"notes": ["With 2% less and more volume (steps of 0.02 in ln V), and the shape and atoms relaxed, the pressure changes by +0.24 and −0.21 GPa, which is a bulk modulus of 11.3 GPa. Each 1% of volume changes a by 0.22%, b by 0.27% and c by 0.46%, and the angles too.", "The r²SCAN+rVV10 gap changes by −39 meV when squeezed and by +38 meV when stretched, so dE/d ln V is 1.91 eV and dE/dP is −169.1 meV per GPa.", "The least direct gap changes by −19 meV when squeezed and by +18 meV when stretched, so its dE/d ln V is 0.93 eV and its dE/dP is −82.4 meV per GPa.", "A slope of under 1 eV in the volume is within the method's error, so even its sign is unsure.", "The remaining notes are on the crystal's structure and ground state.", "Its volume ends 5% smaller than in the measured structure from which it began. The calculation leaves out thermal and zero-point expansion."]}, "run_times": {"this_property": ["r²SCAN+rVV10 relaxation in a fixed cell, 9 runs (52 atoms, 64 k-points): from 24 s (1 step) to 1.7 min (7 steps) on 16 vCPUs, summing to 8.7 min.", "r²SCAN+rVV10 single point with band energies, 3 runs (52 atoms, 20 k-points, bands at 15 k-points): 13 to 17 s each on 16 vCPUs (Intel Xeon), summing to 45 s.", "Together these used 2.5 vCPU-hours."]}}